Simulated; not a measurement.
{"formula": "Cu3Co(PO4)4", "space_group": "Pm", "property": "electric field gradients and quadrupole couplings", "method": {"name": "r²SCAN+U (U = 2.3 eV on Co)", "program": "dft", "known_error": "In our tests on 74 crystals, none a known magnet or with a U, 83 quadrupole couplings lay typically 10% from the measured ones, but small ones can be far off, and in four salts with nearly degenerate d orbitals Fe's Mössbauer splittings were mostly 1.6 to 3 times too large."}, "notes": ["The gradients are for atoms at rest. Vzz is the tensor's principal value of largest size. A coupling is the size of eQVzz/h, for the isotope's tabulated quadrupole moment Q (Stone, IAEA, INDC(NDS)-0833, 2021). A site's number counts its element's sites in the structure's order.", "The gradients are those of the magnetic state, whose order, uneven filling of the orbitals or slight distortion can give a site a gradient or an asymmetry that the structure's symmetry forbids. Where it makes a site's atoms differ, the largest is given. An NQR line leaves out the hyperfine field of that order, which would split it.", "The remaining notes are on the crystal's structure and ground state.", "r²SCAN binds monovalent Cu in oxides too weakly against divalent Cu and the metal, by about 0.1 eV for each Cu atom in our test against measurement. So it makes Cu₂O unstable against CuO and Cu, though the real one is stable.", "In our tests on oxides, the gap in r²SCAN with a U missed measured ones by 0.5 eV on average, and was about as often too wide as too narrow.", "r²SCAN+U can choose the wrong magnetic order, or give one to a crystal that really has none."], "caution": "Some of these results are doubtful; see the notes after them.", "values": {"sites": {"Cu1": {"Vzz_1e21_V_per_m2": -19.5, "asymmetry": 0.18, "Vzz_axis": "at 76° to its shortest bond (to O)", "isotope": "63Cu", "quadrupole_coupling_size_MHz": 104, "highest_NQR_line_MHz": 52.0}, "Cu2": {"Vzz_1e21_V_per_m2": -17.0, "asymmetry": 0.16, "Vzz_axis": "at 81° to its shortest bond (to O)", "isotope": "63Cu", "quadrupole_coupling_size_MHz": 90.2, "highest_NQR_line_MHz": 45.3}, "Cu3": {"Vzz_1e21_V_per_m2": -18.2, "asymmetry": 0.22, "Vzz_axis": "at 78° to its shortest bond (to O)", "isotope": "63Cu", "quadrupole_coupling_size_MHz": 97.0, "highest_NQR_line_MHz": 48.9}, "Co": {"Vzz_1e21_V_per_m2": -15.4, "asymmetry": 0.94, "isotope": "59Co", "quadrupole_coupling_size_MHz": 157, "highest_NQR_line_MHz": 30.4}, "P1": {"Vzz_1e21_V_per_m2": 0.59, "asymmetry": 0.53}, "P2": {"Vzz_1e21_V_per_m2": 1.36, "asymmetry": 0.19}, "P3": {"Vzz_1e21_V_per_m2": 2.84, "asymmetry": 0.95}, "P4": {"Vzz_1e21_V_per_m2": -1.03, "asymmetry": 0.1}, "O1": {"Vzz_1e21_V_per_m2": -13.0, "asymmetry": 0.78, "isotope": "17O", "quadrupole_coupling_size_MHz": 8.06, "highest_NQR_line_MHz": 2.21}, "O2": {"Vzz_1e21_V_per_m2": -11.5, "asymmetry": 0.84, "isotope": "17O", "quadrupole_coupling_size_MHz": 7.14, "highest_NQR_line_MHz": 1.94}, "O3": {"Vzz_1e21_V_per_m2": 11.8, "asymmetry": 0.86, "isotope": "17O", "quadrupole_coupling_size_MHz": 7.32, "highest_NQR_line_MHz": 1.98}, "O4": {"Vzz_1e21_V_per_m2": 11.7, "asymmetry": 0.9, "isotope": "17O", "quadrupole_coupling_size_MHz": 7.23, "highest_NQR_line_MHz": 1.94}, "O5": {"Vzz_1e21_V_per_m2": 8.9, "asymmetry": 0.43, "isotope": "17O", "quadrupole_coupling_size_MHz": 5.51, "highest_NQR_line_MHz": 1.6}, "O6": {"Vzz_1e21_V_per_m2": 11.4, "asymmetry": 0.74, "isotope": "17O", "quadrupole_coupling_size_MHz": 7.03, "highest_NQR_line_MHz": 1.94}, "O7": {"Vzz_1e21_V_per_m2": 9.25, "asymmetry": 0.12, "isotope": "17O", "quadrupole_coupling_size_MHz": 5.73, "highest_NQR_line_MHz": 1.71}, "O8": {"Vzz_1e21_V_per_m2": -12.0, "asymmetry": 0.87, "isotope": "17O", "quadrupole_coupling_size_MHz": 7.4, "highest_NQR_line_MHz": 2.0}, "O9": {"Vzz_1e21_V_per_m2": 11.6, "asymmetry": 0.8, "isotope": "17O", "quadrupole_coupling_size_MHz": 7.19, "highest_NQR_line_MHz": 1.96}, "O10": {"Vzz_1e21_V_per_m2": -12.2, "asymmetry": 0.68, "isotope": "17O", "quadrupole_coupling_size_MHz": 7.57, "highest_NQR_line_MHz": 2.11}, "O11": {"Vzz_1e21_V_per_m2": 11.3, "asymmetry": 0.78, "isotope": "17O", "quadrupole_coupling_size_MHz": 7.02, "highest_NQR_line_MHz": 1.93}, "O12": {"Vzz_1e21_V_per_m2": 9.45, "asymmetry": 0.42, "isotope": "17O", "quadrupole_coupling_size_MHz": 5.85, "highest_NQR_line_MHz": 1.7}}}, "structure": {"cell": {"a": 5.023, "b": 5.906, "c": 9.932, "beta": 93.37}, "sites": [["Cu", "1a", 0, 0, 0], ["Cu", "1a", 0.2311, 0, 0.5], ["Cu", "1b", 0.5038, 0.5, 0.8791], ["Co", "1b", 0.8253, 0.5, 0.3939], ["P", "1a", 0.42, 0, 0.8046], ["P", "1a", 0.805, 0, 0.2919], ["P", "1b", 0.327, 0.5, 0.5799], ["P", "1b", 0.9561, 0.5, 0.0812], ["O", "1a", 0.1094, 0, 0.326], ["O", "1a", 0.1221, 0, 0.8288], ["O", "1a", 0.4481, 0, 0.6509], ["O", "1a", 0.7739, 0, 0.1375], ["O", "1b", 0.0188, 0.5, 0.2328], ["O", "1b", 0.2736, 0.5, 0.7303], ["O", "1b", 0.62, 0.5, 0.5586], ["O", "1b", 0.6516, 0.5, 0.0527], ["O", "2c", 0.0922, 0.2992, 0.0132], ["O", "2c", 0.1585, 0.3066, 0.5067], ["O", "2c", 0.5775, 0.1986, 0.87], ["O", "2c", 0.6733, 0.2095, 0.3523]], "relaxed_in": "r²SCAN+U (U = 2.3 eV on Co)", "starting_structure": "a calculated one from the Materials Project"}, "ground_state": {"method": "r²SCAN+U", "program": "dft", "energy_above_hull_meV_per_atom": 87, "magnetic_order": "antiferromagnetic", "kind_of_order_is_decided_in_this_method": false}, "notes_on_the_results": {"notes": ["By Löwdin's projections, Cu1's d orbitals hold 9.10 electrons, and dxy + dx²−y² − (dxz + dyz)/2 − dz² is −0.76, with z along the axis of Vzz; Cu2's d orbitals hold 9.11 electrons, and dxy + dx²−y² − (dxz + dyz)/2 − dz² is −0.75, with z along the axis of Vzz; Cu3's d orbitals hold 9.10 electrons, and dxy + dx²−y² − (dxz + dyz)/2 − dz² is −0.76, with z along the axis of Vzz. These counts move charge from anions to cations, so they compare only between sites with like neighbours, and to about 0.03 electron. A positive imbalance makes Vzz more positive, but uneven p orbitals, which aren't counted, often outweigh it.", "Where the asymmetry is near 1, Vzz's sign and axis say little.", "The remaining notes are on the crystal's structure and ground state.", "The electrons with a U may settle in several states, and this is the lowest that a search found in this cell."]}, "run_times": {"this_property": ["r²SCAN+U single point with electric field gradients, 2 runs (48 atoms, spin-polarised): 2.4 min (96 k-points) and 3.4 min (175 k-points) on 16 vCPUs (AMD EPYC).", "r²SCAN+U single point (48 atoms, 180 k-points, spin-polarised): 4.3 min on 16 vCPUs (AMD EPYC).", "Together these used 2.7 vCPU-hours."]}}